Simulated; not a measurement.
{"formula": "Y2Zn3", "space_group": "Fdd2", "property": "plasma frequency and Fermi velocity", "method": {"name": "r²SCAN", "program": "The DFT code and BoltzTraP2 26.3.1", "known_error": "In our tests on 28 metals, its plasma frequencies missed the measured ones by 13% in the median and were mostly too high, most of all in the magnets Fe and FeSn, at 1.7 and 2.6 times the measured."}, "notes": ["BoltzTraP2 interpolated the bands from 1197 irreducible k-points. The sums over the Fermi surface are at 300 K, without spin–orbit coupling. The plasma frequency is Drude's, unscreened. All electrons are taken to have one mean free path λ, which isn't calculated. Correlations that make electrons heavier are left out.", "These are the figures of the magnetic order that is given, and can change much with that order."], "caution": "The crystal's structure or ground state is in some doubt; see the notes after the results.", "structure": {"cell": {"a": 9.732, "b": 15.014, "c": 5.775}, "sites": [["Y", "16b", 0.0805, 0.199, 0], ["Zn", "8a", 0, 0, 0.2101], ["Zn", "16b", 0.0777, 0.1233, 0.5038]], "relaxed_in": "r²SCAN", "starting_structure": "a calculated one from the Alexandria database"}, "values": {"plasma_frequency_eV": 2.58, "rms_fermi_velocity_1e5_m_per_s": 2.46, "resistivity_times_mean_free_path_1e-16_ohm_m2": 20.4, "lowest_plasma_frequency_eV": 2.25, "highest_plasma_frequency_eV": 2.87, "resistivity_times_mean_free_path_along_best_axis_1e-16_ohm_m2": 17.3, "resistivity_times_mean_free_path_along_worst_axis_1e-16_ohm_m2": 26.1, "spin_polarisation_of_current_percent": 9}, "ground_state": {"method": "r²SCAN", "program": "dft", "energy_above_hull_meV_per_atom": 71, "magnetic_order": "ferromagnetic", "kind_of_order_is_decided_in_this_method": false}, "notes_on_the_results": {"notes": ["The plasma frequency is 2.87 eV along a, 2.59 along b and 2.25 along c, with a root mean square of 2.58.", "The resistivity times λ is 17.3 × 10⁻¹⁶ Ω m² along a, 19.7 along b and 26.1 along c, with a harmonic mean of 20.4.", "The mean plasma frequency is 1.91 eV for the majority spin and 1.74 eV for the minority spin, which add in squares. In these sums the two spins have 0.35 and 0.54 states per eV and atom, with root-mean-square velocities of 2.89 and 2.13 × 10⁵ m/s. With one relaxation time, the current's spin polarisation is 9%, in favour of the majority spin.", "The remaining notes are on the crystal's structure and ground state.", "Another structure of this formula, one from Alexandria in space group Cmcm, lies 45 meV per atom below the crystal.", "The magnetic order is undecided, since the lowest states are too close to rank with confidence. DFT often gives a metal weak moments that the real one lacks, so this one's may not be real."]}, "run_times": {"this_property": ["r²SCAN single point with band energies, 8 runs (10 atoms, 448 k-points, spin-polarised): from 30 s (bands at 70 k-points) to 1.9 min (bands at 433 k-points) on 16 vCPUs, summing to 12 min.", "BoltzTraP2, band interpolation and Boltzmann transport, 4 runs (10 atoms, 16 bands): from 6 s (180 irreducible k-points) to 17 s (1,197 irreducible k-points) on 4 vCPUs (AMD EPYC), summing to 37 s.", "Together these used 3.1 vCPU-hours."]}}